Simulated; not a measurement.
{"title": "Ligand exchange on a hydrogen-ended face, on Si(100)-(2×1), with one H on each dimer atom: Ta(OEt)₅ monomer binds at Si–H and loses OEt as EtOH", "sort": "ligand exchange on a hydrogen-ended face", "process": "Steps of this sort occur in a precursor's half-cycle of atomic layer deposition. These molecules and this surface are one of many combinations that were calculated for comparison, and need not be a working process.", "equation": "Si–H* + Ta(OEt)₅ → Si–Ta(OEt)₄* + EtOH", "notation": "A star marks what is bound to the surface. OEt is ethoxo. Ta(OEt)₅ arrives as a monomer. Such compounds can form dimers or chains, and the energies leave out what it takes to part those.", "surface": "Si(100)-(2×1), with one H on each dimer atom", "molecules": ["Ta(OEt)₅, pentaethoxotantalum", "EtOH, ethanol"], "series": [{"series": "on several surfaces: Ta(OEt)₅ monomer binds at X–H and loses OEt as EtOH", "what_changes": "the surface", "here": "Si(100)-(2×1), with one H on each dimer atom"}, {"series": "on Si(100)-(2×1), with one H on each dimer atom: M(OEt)₅ binds at Si–H and loses OEt as EtOH", "what_changes": "the central atom M", "here": "Ta (monomer)"}, {"series": "on Si(100)-(2×1), with one H on each dimer atom: TaL₅ binds at Si–H and loses L as HL", "what_changes": "the ligand L", "here": "OEt (monomer)"}], "method": {"slab": "The slab was cut from the bulk crystal, with 7 atomic layers and an H-capped back. The lowest 2 layers and their H are held. The cell has r²SCAN+rVV10's own lattice constants. This is the flat monohydride, whereas a wafer that was last cleaned in HF is rougher and richer in H. For this record DFT relaxed all but the 32 held atoms of the slab's 80 (Si₅₆H₂₄), in a periodic cell of 10.87 by 10.87 Å at 90° (1.18 nm²) that is 32.5 Å high. Any DFT that went into making the slab beforehand, as for its lattice constants, was done in our DFT code, another plane-wave PAW code.", "dft": "Plane-wave PAW DFT in VASP 6.6.1, with a cutoff of 500 eV, a 2×2 mesh of k-points shifted from Γ by 0.5 and 0.5 of a step, Gaussian smearing of 0.01 eV and a dipole correction. Each gas is one molecule in a box, at the same cutoff. The PAW datasets are VASP's C_GW_new, H_GW, O_GW_new, Si and Ta_sv_GW, whose projectors are applied in real space on slabs. Structures were converged on r²SCAN+rVV10's own forces, to 0.03 eV/Å unless a doubt says otherwise, by our optimiser, in which a learned potential only chooses the next point. Each energy is then a single point from a fresh start, with its total moment held at a whole number. Where a closed shell on a slab had orbitals that polarise easily, or a narrow gap, a start with opposed moments was tried too, and a triplet if that won, if the gap was narrow or, in r²SCAN+rVV10, if one atom had filled and empty levels close together. A molecule with a small gap was tried at other total moments. Other methods began from r²SCAN+rVV10's moments, and on a slab kept an open shell's total. The lowest state is given, and that search can miss a lower one. The values in HSE06-D3(BJ), rev-vdW-DF2 and RPBE are such single points on r²SCAN+rVV10's structures, and not those methods' own minima or saddles. RPBE has no dispersion term, so can put a state that dispersion binds, as it does a large adsorbed molecule, far too high. Short launches in RPBE start each run, seed its spins, and print the charges of r²SCAN+rVV10's orbitals, which they then hold still. Their energies and forces, of which VASP can warn, aren't used.", "search": "Paths were searched with the potential PET-MAD (PET-MAD-S 1.6, learned from r²SCAN without spin), with D3(BJ) added. From 2 choices of reacting atoms it relaxed 224 poses with the bonds half made, tried to climb from 32 of them to saddles, and drove the bonds from 20 other starts, and found 42 paths, repeats included. A second learned potential made 185 further searches for saddles and relaxed 200 poses of the adsorbed gas. The path that is given began as the second potential's proposal. 10 of the lowest paths were then tried in DFT. The record gives one that runs downhill from the gas if there is one, and otherwise the lowest, preferring those without side reactions. Each saddle has a negative curvature in DFT, and was followed down on both sides. A lower path, or another reaction altogether, may exist. Any barrier between the gas and the path's start wasn't searched for in DFT.", "clusters": "A value “on a cluster” is the slab's in HSE06-D3(BJ), plus the named method's less HSE06-D3(BJ)'s on C10H35O5Si4Ta, which is cut from each structure around the reacting atoms, with H on its 8 cut bonds. A gas is its own cluster. Those runs are PySCF's, all-electron and scalar-relativistic (X2C), with density fitting and no counterpoise correction. The functionals are in x2c-TZVPPall with added diffuse functions, and the VV10 and rVV10 terms are evaluated on densities that were converged without them. Whatever the cluster leaves out, such as most of a molecule's binding by dispersion, stays the hybrid's. As a test of the cut, the change from r²SCAN+rVV10 to HSE06-D3(BJ) in the barrier differs by 0.00 eV between cluster and slab, or 0% of that value. In six other cases, ωB97M-V's values on a cluster lay a mean 0.07 eV (6%) from its values on the whole slab in our DFT code, mostly binding more, and 0.19 eV (25%) for one adsorption.", "zero_point_terms": "They are harmonic, from the vibrations of 15 atoms at and around the reacting bonds, with all the others held. Each is for r²SCAN+rVV10's own states, and needn't suit a method whose value is between others. None is given for a value whose free molecule isn't wholly among those atoms. DFT's are from central differences of 0.03 Å, which soften the turning of an X–H, so that a free H₂'s or HF's reads up to about 200i cm⁻¹. "}, "known_errors": ["This sort of step hasn't been checked against measurements. Where 17 of our saddles' energies from the gas were set against experiments, mostly for small molecules on silicon and metals, r²SCAN+rVV10 was off by 0.38 eV on average (70% of their mean size), and too low in 16. On the same structures the error was 0.30 eV (55%) in rev-vdW-DF2, 0.28 eV (51%) in RPBE. These checks, and any counts of repeated searches, are from calculations in our DFT code, another code. On our DFT code's structures for 81 cases, VASP's barriers and energies differed from that code's by a mean 0.016 eV in r²SCAN+rVV10 (1.4% of their mean size), by 0.009 eV or less in HSE06-D3(BJ) and RPBE (under 1%), and by 0.031 eV in rev-vdW-DF2 (3%). In the 38 quickest of 64 cases that were repeated whole, r²SCAN+rVV10's values differed by a median 0.013 eV (1%). But three of those searches ended with another path or site, and had values up to fourfold, or 1.5 eV, apart.", "In 97 random steps of this kind, searched with one potential, a second search with twice the tries found a path more than 0.1 eV lower, or one with no barrier, in 16, where barriers averaged 0.9 eV. Three slower ones hadn't ended, and neither search can find a mechanism that wasn't among its routes.", "In our DFT code, a finer k-mesh moved barriers and reaction energies by under 0.01 eV on average (under 1%), and by 0.17 eV at most.", "Energies are electronic ones, extrapolated to no smearing, with no zero-point, thermal or entropy terms and no spin–orbit coupling. They hold for this slab and coverage, and the slab's size wasn't varied for this case."], "doubts": ["Some of these results are doubtful; see the notes after them."], "reacting_bonds": {"site_and_mechanism": "at a SiH bonded to three Si, with that group's own hydrogen", "bonds_to_form": ["H79–O92", "Ta81–Si55"], "bonds_to_break": ["Si55–H79"], "bonds_free_to_break_or_stay": ["Ta81–O92"]}, "outcome": "One saddle was found on the path. The path's largest rise is from the adsorbed complex to the products apart.", "values": [{"quantity": "barrier", "definition": "The energy of the saddle less that of the adsorbed complex. The path itself starts 0.08 eV above the latter, and no barrier between those two was calculated.", "eV": {"r²SCAN+rVV10": 1.02, "HSE06-D3(BJ)": 1.02, "rev-vdW-DF2": 1.01, "RPBE": 1.46, "ωB97M-V on a cluster": 1.22}, "agreement": "The slab's 3 methods with dispersion span 0.01 eV, or 1% of r²SCAN+rVV10's value.", "zero_point_term_to_add_eV": {"r²SCAN+rVV10": -0.05}}, {"quantity": "saddle's energy from the gas", "definition": "The energy of the saddle less that of the reactants apart. It's negative where the saddle lies below the gas's level.", "eV": {"r²SCAN+rVV10": 0.2, "HSE06-D3(BJ)": 0.04, "rev-vdW-DF2": 0.19, "RPBE": 2.22, "ωB97M-V on a cluster": 0.27}, "agreement": "The slab's 3 methods with dispersion agree on the sign, and span 0.16 eV, or 80% of r²SCAN+rVV10's value. RPBE, without dispersion, has the same sign as r²SCAN+rVV10."}, {"quantity": "reverse barrier", "definition": "The energy of the saddle less that of the path's end.", "eV": {"r²SCAN+rVV10": 0.41, "HSE06-D3(BJ)": 0.49, "rev-vdW-DF2": 0.36, "RPBE": 0.37, "ωB97M-V on a cluster": 0.58}, "agreement": "The slab's 3 methods with dispersion span 0.13 eV, or 32% of r²SCAN+rVV10's value.", "zero_point_term_to_add_eV": {"r²SCAN+rVV10": -0.18}}, {"quantity": "largest rise", "definition": "Each method's own largest rise from one state to a later one, between the reactants and the products, among the states that it calculated. In r²SCAN+rVV10 it's from the adsorbed complex to the products apart.", "eV": {"r²SCAN+rVV10": 1.27, "HSE06-D3(BJ)": 1.02, "rev-vdW-DF2": 1.14, "RPBE": 2.22, "ωB97M-V on a cluster": 1.22}, "agreement": "The slab's 3 methods with dispersion span 0.25 eV, or 20% of r²SCAN+rVV10's value."}, {"quantity": "adsorption energy", "definition": "The energy of the adsorbed complex less that of the reactants apart. It's negative where the gas binds, before it reacts. Only places near the reacting sites were searched.", "eV": {"r²SCAN+rVV10": -0.81, "HSE06-D3(BJ)": -0.99, "rev-vdW-DF2": -0.82, "RPBE": 0.76, "ωB97M-V on a cluster": -0.95}, "agreement": "The slab's 3 methods with dispersion agree on the sign, and span 0.18 eV, or 22% of r²SCAN+rVV10's value. RPBE, without dispersion, has the opposite sign to r²SCAN+rVV10."}, {"quantity": "reaction energy", "definition": "The energy of the products apart less that of the reactants apart. It's negative where the step releases energy. The surface after was relaxed from this path's end, and may not be in its lowest form.", "eV": {"r²SCAN+rVV10": 0.46, "HSE06-D3(BJ)": 0.03, "rev-vdW-DF2": 0.32, "RPBE": 1.3, "ωB97M-V on a cluster": 0.25}, "agreement": "The slab's 3 methods with dispersion agree on the sign, and span 0.43 eV, or 93% of r²SCAN+rVV10's value. RPBE, without dispersion, has the same sign as r²SCAN+rVV10."}, {"quantity": "reaction energy before anything leaves", "definition": "The energy of the path's end less that of the reactants apart.", "eV": {"r²SCAN+rVV10": -0.2, "HSE06-D3(BJ)": -0.46, "rev-vdW-DF2": -0.17, "RPBE": 1.85, "ωB97M-V on a cluster": -0.31}, "agreement": "The slab's 3 methods with dispersion agree on the sign, and span 0.29 eV, or 145% of r²SCAN+rVV10's value. RPBE, without dispersion, has the opposite sign to r²SCAN+rVV10."}, {"quantity": "desorption energy of what leaves", "definition": "The energy of the products apart less that of the path's end. It includes the surface's relaxation afterwards, and no barrier to it was searched for.", "eV": {"r²SCAN+rVV10": 0.66, "HSE06-D3(BJ)": 0.49, "rev-vdW-DF2": 0.49, "RPBE": -0.55, "ωB97M-V on a cluster": 0.56}, "agreement": "The slab's 3 methods with dispersion agree on the sign, and span 0.17 eV, or 26% of r²SCAN+rVV10's value. RPBE, without dispersion, has the opposite sign to r²SCAN+rVV10."}], "rate_constants": {"about": "log₁₀ of rates in s⁻¹ over one saddle at one site, by harmonic transition-state theory. Each takes its method's energies, and r²SCAN+rVV10's quantum vibrations of the atoms that the zero-point terms cover, with those under 50 cm⁻¹ raised to that. The spread is that of the methods with dispersion. It isn't the whole error, since tunnelling, other paths, anharmonic motion and the other atoms' entropy are left out. None is given where a barrier is too low for the theory, or from a molecule that the method binds by under 3kT. They haven't been checked against measurements, and aren't rates of growth or etching.", "tables": [{"of": "From the adsorbed complex over the saddle. The molecule can desorb instead, so this doesn't rank gases by how readily they react. The products lie above this saddle, so the whole step can be far slower.", "rates": [{"celsius": 100, "log10_per_second": {"r²SCAN+rVV10": -0.3, "HSE06-D3(BJ)": -0.4, "rev-vdW-DF2": -0.2, "RPBE": null, "ωB97M-V on a cluster": -3.1}, "spread_in_decades": 2.9}, {"celsius": 200, "log10_per_second": {"r²SCAN+rVV10": 2.5, "HSE06-D3(BJ)": 2.5, "rev-vdW-DF2": 2.6, "RPBE": null, "ωB97M-V on a cluster": 0.3}, "spread_in_decades": 2.3}, {"celsius": 300, "log10_per_second": {"r²SCAN+rVV10": 4.3, "HSE06-D3(BJ)": 4.3, "rev-vdW-DF2": 4.4, "RPBE": null, "ωB97M-V on a cluster": 2.5}, "spread_in_decades": 1.9}, {"celsius": 400, "log10_per_second": {"r²SCAN+rVV10": 5.6, "HSE06-D3(BJ)": 5.6, "rev-vdW-DF2": 5.7, "RPBE": null, "ωB97M-V on a cluster": 4.1}, "spread_in_decades": 1.6}]}, {"of": "Backwards from the path's end over the saddle. The molecule can desorb instead, so this doesn't rank gases by how readily they react.", "rates": [{"celsius": 100, "log10_per_second": {"r²SCAN+rVV10": 9.5, "HSE06-D3(BJ)": 8.4, "rev-vdW-DF2": 10.2, "RPBE": null, "ωB97M-V on a cluster": 7.2}, "spread_in_decades": 3.0}, {"celsius": 200, "log10_per_second": {"r²SCAN+rVV10": 10.2, "HSE06-D3(BJ)": 9.3, "rev-vdW-DF2": 10.8, "RPBE": null, "ωB97M-V on a cluster": 8.4}, "spread_in_decades": 2.4}, {"celsius": 300, "log10_per_second": {"r²SCAN+rVV10": 10.7, "HSE06-D3(BJ)": 10.0, "rev-vdW-DF2": 11.1, "RPBE": null, "ωB97M-V on a cluster": 9.2}, "spread_in_decades": 1.9}, {"celsius": 400, "log10_per_second": {"r²SCAN+rVV10": 11.0, "HSE06-D3(BJ)": 10.4, "rev-vdW-DF2": 11.4, "RPBE": null, "ωB97M-V on a cluster": 9.7}, "spread_in_decades": 1.7}]}]}, "notes": ["A separate search over sites and conformers found no product of this equation alone that lies more than 0.05 eV below this path's.", "HSE06-D3(BJ)'s exact exchange is on VASP's coarser grid (PRECFOCK = Fast). "], "states": {"about": "All of these are r²SCAN+rVV10's, unless a key names another method. An atom's number is its place in the cell, and a bonded neighbour is any atom within about 1.3 times the sum of the covalent radii, which at a saddle can be a mere contact. Energies count from the surface before the step, with any arriving gas far away. An imaginary wavenumber is from DFT's curvature along a direction that the optimiser's model gave, so its size is roughly a lower limit. Stiff vibrations are the harmonic ones above 1300 cm⁻¹, of the atoms around the reacting bonds alone. A slab's gap and edges are those of the whole thin slab at its k-points, surface states and underside included, so they aren't the material's own. Those points omit Γ, so they can overstate even the slab's gap, and serve only to compare states. Where a molecule has no bound empty level, its LUMO is a state of its box. The dipole is the whole cell's, and is positive where its positive end is on top. Bader's charges are left out where their basins were doubtful, and on a slab with covalent bonds between like atoms, where their signs can mislead. Hirshfeld's are on another scale, and are usually several times smaller. ", "in_order": [{"state": "the surface before the step", "is": "a minimum", "lengths_Å": {"Si55–H79": 1.49}, "stiff_vibrations_per_cm": [2154, 2161], "bonded_neighbours_Å": {"Si55": "H79 1.49, Si47 2.35, Si42 2.36, Si54 2.41", "H79": "Si55 1.49"}, "hirshfeld_charges_e": {"Si55": 0.07, "H79": -0.07}, "gap_eV": {"r²SCAN+rVV10": 1.69, "HSE06-D3(BJ)": 2.12}, "band_edges_from_the_vacuum_eV": {"r²SCAN+rVV10": {"highest_filled": -5.25, "lowest_empty": -3.56}, "HSE06-D3(BJ)": {"highest_filled": -5.51, "lowest_empty": -3.39}}, "dipole_e_Å": 0.04}, {"state": "the arriving gas", "is": "a molecule of TaC₁₀H₂₅O₅", "lengths_Å": {"Ta81–O92": 1.93}, "stiff_vibrations_per_cm": [1374, 1491, 2963, 3000], "bonded_neighbours_Å": {"Ta81": "O108 1.90, O116 1.91, O84 1.92, O100 1.92, O92 1.93", "O92": "C91 1.40, Ta81 1.93"}, "hirshfeld_charges_e": {"O92": -0.28}, "homo_lumo_gap_eV": {"r²SCAN+rVV10": 5.36, "HSE06-D3(BJ)": 6.48}}, {"state": "the adsorbed complex", "is": "a minimum off the path, the lowest that was found with the gas whole, which may lie at another site", "energy_eV": -0.81, "lengths_Å": {"Ta81–O92": 1.92, "Ta81–H79": 2.8, "H112–H76": 2.25}, "stiff_vibrations_per_cm": [1367, 1480, 2172, 2188, 2953, 2994], "bonded_neighbours_Å": {"H76": "Si52 1.49", "H79": "Si55 1.49", "Ta81": "O84 1.89, O116 1.91, O92 1.92, O100 1.93, O108 1.94", "O92": "C91 1.40, Ta81 1.92", "H112": "C107 1.10"}, "hirshfeld_charges_e": {"H76": -0.06, "H79": -0.07, "O92": -0.27, "H112": 0.01}, "gap_eV": {"r²SCAN+rVV10": 1.68, "HSE06-D3(BJ)": 2.12}, "dipole_e_Å": 0.08}, {"state": "the path's start", "is": "a minimum", "energy_eV": -0.74, "lengths_Å": {"H79–O92": 2.46, "Ta81–Si55": 3.89, "Si55–H79": 1.5, "Ta81–O92": 1.94}}, {"state": "the saddle", "is": "a saddle", "energy_eV": 0.2, "lengths_Å": {"H79–O92": 1.21, "Ta81–Si55": 3.47, "Si55–H79": 1.88, "Ta81–O92": 2.12}, "angles_deg": {"Si55–H79–O92": 172, "Ta81–O92–H79": 86, "H79–Si55–Ta81": 40, "O92–Ta81–Si55": 61}, "imaginary_wavenumber_per_cm": 929, "stiff_vibrations_per_cm": [1343, 1384, 1488, 2160, 3018, 3072], "bonded_neighbours_Å": {"Si55": "H79 1.88, Si47 2.38, Si42 2.38, Si54 2.42", "H79": "O92 1.21, Si55 1.88", "Ta81": "O84 1.88, O108 1.89, O116 1.89, O100 1.89, O92 2.12", "O92": "H79 1.21, C91 1.43, Ta81 2.12"}, "hirshfeld_charges_e": {"Si55": -0.05, "H79": 0.02, "O92": -0.21}, "gap_eV": {"r²SCAN+rVV10": 1.68, "HSE06-D3(BJ)": 2.11}, "dipole_e_Å": 0.8}, {"state": "the path's end", "is": "a minimum", "energy_eV": -0.2, "lengths_Å": {"H79–O92": 0.97, "Ta81–Si55": 2.87, "Si55–H79": 2.85, "Ta81–O92": 2.31}, "stiff_vibrations_per_cm": [1330, 1386, 1497, 2153, 3053, 3127, 3643], "bonded_neighbours_Å": {"Si55": "Si47 2.39, Si42 2.40, Si54 2.43, Ta81 2.87", "H79": "O92 0.97", "Ta81": "O108 1.88, O116 1.89, O100 1.90, O84 1.92, O92 2.31, Si55 2.87", "O92": "H79 0.97, C91 1.45, Ta81 2.31"}, "hirshfeld_charges_e": {"Si55": -0.1, "H79": 0.14, "O92": -0.17}, "gap_eV": {"r²SCAN+rVV10": 1.68, "HSE06-D3(BJ)": 2.11}, "dipole_e_Å": 0.68}, {"state": "the surface after the step", "is": "a minimum", "lengths_Å": {"Ta81–Si55": 2.61}, "stiff_vibrations_per_cm": [2155], "bonded_neighbours_Å": {"Si55": "Si42 2.36, Si47 2.36, Si54 2.41, Ta81 2.61", "Ta81": "O108 1.91, O116 1.91, O100 1.91, O84 1.92, Si55 2.61"}, "hirshfeld_charges_e": {"Si55": -0.08}, "gap_eV": {"r²SCAN+rVV10": 1.7, "HSE06-D3(BJ)": 2.13}, "band_edges_from_the_vacuum_eV": {"r²SCAN+rVV10": {"highest_filled": -4.68, "lowest_empty": -2.99}, "HSE06-D3(BJ)": {"highest_filled": -4.95, "lowest_empty": -2.82}}, "dipole_e_Å": 0.42}, {"state": "the leaving gas", "is": "a molecule of C₂H₆O", "lengths_Å": {"H79–O92": 0.96}, "stiff_vibrations_per_cm": [1428, 1511, 2965, 2997, 3808], "bonded_neighbours_Å": {"H79": "O92 0.96", "O92": "H79 0.96, C91 1.43"}, "hirshfeld_charges_e": {"H79": 0.16, "O92": -0.23}, "homo_lumo_gap_eV": {"r²SCAN+rVV10": 6.29, "HSE06-D3(BJ)": 6.94}}]}, "structures": {"about": "Positions in Å of the reacting groups and the atoms that hold them, with the vacuum along +z. The slab is periodic in its plane, so two bonded atoms may be printed a cell apart. The minima and saddles are r²SCAN+rVV10's.", "the path's start": "Si42 6.87 9.43 13.72; Si47 9.59 12.16 13.75; Si54 10.38 8.64 14.92; Si55 8.69 10.33 14.93; H79 8.29 10.65 16.35; Ta81 9.24 10.96 18.73; C82 10.83 13.52 20.82; C83 9.65 12.66 21.22; O84 9.64 11.42 20.51; H85 10.82 14.46 21.39; H86 11.77 13.01 21.02; H87 10.78 13.76 19.75; H88 9.70 12.40 22.29; H89 8.71 13.18 21.04; C90 5.20 10.72 17.45; C91 6.25 10.12 18.36; O92 7.30 11.02 18.57; H93 5.63 10.93 16.46; H94 4.81 11.65 17.86; H95 4.37 10.03 17.31; H96 6.62 9.18 17.92; H97 5.80 9.86 19.33; C98 9.75 6.73 18.79; C99 8.69 7.78 18.50; O100 9.11 9.06 18.92; H101 10.67 6.93 18.23; H102 9.99 6.71 19.86; H103 9.39 5.74 18.49; H104 7.76 7.51 19.02; H105 8.47 7.80 17.43; C106 7.42 14.30 18.39; C107 8.19 13.53 17.34; O108 9.15 12.69 17.93; H109 6.84 13.61 19.00; H110 8.10 14.86 19.03; H111 6.73 15.01 17.91; H112 7.50 12.91 16.74; H113 8.71 14.22 16.65; C114 12.93 10.50 19.25; C115 12.00 9.82 18.27; O116 10.97 10.71 17.87; H117 13.76 9.84 19.51; H118 13.34 11.42 18.82; H119 12.39 10.75 20.17; H120 11.56 8.92 18.72; H121 12.55 9.51 17.37", "the saddle": "Si42 6.92 9.46 13.76; Si47 9.56 12.12 13.78; Si54 10.33 8.69 14.94; Si55 8.63 10.40 15.13; H79 7.74 10.80 16.74; Ta81 9.33 10.91 18.49; C82 10.74 13.16 20.87; C83 9.39 12.52 21.07; O84 9.26 11.31 20.33; H85 10.81 14.07 21.47; H86 11.54 12.49 21.18; H87 10.89 13.43 19.82; H88 9.23 12.25 22.12; H89 8.58 13.19 20.77; C90 4.97 10.53 17.56; C91 6.27 10.05 18.14; O92 7.31 11.00 17.85; H93 5.07 10.64 16.47; H94 4.67 11.49 17.98; H95 4.18 9.80 17.74; H96 6.54 9.08 17.72; H97 6.22 9.94 19.23; C98 9.66 6.71 18.72; C99 8.61 7.74 18.39; O100 9.06 9.04 18.68; H101 10.55 6.82 18.10; H102 9.96 6.79 19.77; H103 9.26 5.70 18.55; H104 7.69 7.55 18.96; H105 8.35 7.68 17.32; C106 7.46 14.27 18.26; C107 8.41 13.66 17.25; O108 9.23 12.68 17.84; H109 6.79 13.50 18.66; H110 8.02 14.72 19.09; H111 6.86 15.05 17.79; H112 7.84 13.20 16.42; H113 9.06 14.43 16.81; C114 12.89 10.03 19.66; C115 12.11 9.68 18.41; O116 11.17 10.71 18.11; H117 13.63 9.25 19.87; H118 13.40 10.98 19.54; H119 12.21 10.10 20.52; H120 11.57 8.73 18.54; H121 12.78 9.58 17.55", "the path's end": "Si42 6.94 9.47 13.80; Si47 9.57 12.10 13.79; Si54 10.37 8.67 14.92; Si55 8.68 10.39 15.19; H79 6.38 10.35 16.88; Ta81 8.87 10.80 18.02; C82 9.15 12.97 21.03; C83 7.98 12.07 20.69; O84 8.38 10.99 19.87; H85 8.82 13.80 21.67; H86 9.92 12.41 21.57; H87 9.60 13.38 20.12; H88 7.54 11.65 21.60; H89 7.20 12.65 20.18; C90 4.34 9.93 18.43; C91 5.81 9.82 18.72; O92 6.57 10.64 17.79; H93 4.10 9.56 17.43; H94 3.99 10.96 18.51; H95 3.78 9.32 19.15; H96 6.16 8.79 18.65; H97 6.07 10.20 19.70; C98 9.58 6.66 18.62; C99 8.60 7.56 17.88; O100 8.81 8.91 18.18; H101 10.60 6.85 18.28; H102 9.52 6.84 19.69; H103 9.35 5.61 18.42; H104 7.57 7.28 18.14; H105 8.71 7.43 16.80; C106 7.15 14.45 18.13; C107 8.13 13.83 17.15; O108 8.64 12.63 17.65; H109 6.33 13.76 18.34; H110 7.65 14.70 19.07; H111 6.72 15.37 17.72; H112 7.63 13.63 16.19; H113 8.97 14.51 16.95; C114 11.92 10.20 20.03; C115 11.72 9.96 18.55; O116 10.75 10.86 18.03; H117 12.64 9.48 20.44; H118 12.30 11.21 20.21; H119 10.98 10.08 20.57; H120 11.38 8.93 18.37; H121 12.64 10.12 17.99"}, "notes_on_the_results": {"doubts": ["In the saddle the molecule comes within 2.3 Å of its periodic image, so the values are those of a crowded layer."]}, "run_times": ["search for the step's paths with the learned potential PET-MAD and D3(BJ) (121 atoms): 5,199 s on 16 vCPUs (AMD EPYC).", "first guesses at the step's saddles with the learned potential PET-MAD and D3(BJ) (121 atoms): 854 s on 16 vCPUs (AMD EPYC).", "searches for saddles and their ends with a learned potential, and not DFT, 3 runs (121 atoms): 37 to 170 s each on one shared H100.", "relaxations with a learned potential, and not DFT, 2 runs (112 to 121 atoms): 23 to 35 s each on one shared H100.", "checks of the proposed structures with the learned potential PET-MAD and D3(BJ), 2 runs (121 atoms): 66 to 279 s each on 8 vCPUs (AMD EPYC).", "search for the lowest product with the learned potential PET-MAD and D3(BJ) (121 atoms): 515 s on 16 vCPUs (Intel Xeon).", "single points of a molecule or a capped cluster in HSE06-D3(BJ), ωB97M-V, r²SCAN+rVV10, in a triple-zeta basis, in PySCF, 2 runs (9 to 14 atoms): 25 to 81 s each on 8 vCPUs (AMD EPYC).", "single points of a molecule or a capped cluster in HSE06-D3(BJ), ωB97M-V, r²SCAN+rVV10, in a triple-zeta basis, in PySCF (41 atoms): 854 s on 16 vCPUs (Intel Xeon).", "single points of a molecule or a capped cluster in HSE06-D3(BJ), ωB97M-V, r²SCAN+rVV10, in a triple-zeta basis, in PySCF, 4 runs (46 to 55 atoms): 601 to 1,124 s each on 32 vCPUs (AMD EPYC, Intel Xeon).", "single points of a molecule or a capped cluster in HSE06-D3(BJ), ωB97M-V, r²SCAN+rVV10, in a triple-zeta basis, in PySCF, in which at least one calculation stopped for want of memory (46 atoms): 392 s on 16 vCPUs (AMD EPYC)."]}